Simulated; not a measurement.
{"material": "amorphous Nb₃₅La₃₄Zr₃₁ oxide", "nominal_atomic_percent": {"La": 11.31, "Nb": 11.65, "O": 66.72, "Zr": 10.32}, "how_its_cells_were_made": "The learned potential PET-MAD-S 1.6 cooled 6 melts of about 99 atoms (starting temperature 3800 to 4400 K) at 83 to 98 K/ps, with its pressure corrected to DFT's, to 45% of their starting temperature, and then to 300 K in a few ps. VASP, in r²SCAN+rVV10 without spin, then relaxed each glass's atoms and volume at 0 K. Springs kept the hot anions from pairing. So fast a quench leaves more disorder than a real glass has, and the composition may really crystallise or unmix.", "cell": "Number 2 of 6. One cell's values scatter about the glass's.", "atoms_in_the_cell": {"La": 12, "Nb": 12, "O": 68, "Zr": 10}, "structure": {"method": "A learned potential's quench, last relaxed in r²SCAN+rVV10 by our DFT code.", "cubic_cell_side_angstrom": 11.31, "positions_angstrom": {"La": [[6.37, 0.51, 10.62], [10.37, 6.51, 6.2], [4.54, 1.93, 7.4], [0.61, 8.54, 10.48], [9.18, 8.85, 3.78], [1.16, 2.58, 1.94], [8.75, 2.06, 1.97], [0.69, 6.54, 2.41], [6.95, 4.35, 9.94], [6.99, 3.29, 5.03], [0.92, 2.29, 8.05], [6.03, 11.15, 4.18]], "Nb": [[8.11, 1.23, 7.63], [2.2, 0.43, 5.44], [2.99, 0.55, 10.13], [3.92, 6.81, 10.93], [10.38, 0.78, 10.48], [6.67, 7.86, 5.91], [3.23, 9.02, 1.95], [8.81, 6.93, 10.72], [10.87, 4.6, 10.75], [2.5, 4.23, 5.38], [5.19, 3.26, 1.77], [4.99, 5.33, 6.78]], "O": [[7.55, 10.2, 2.45], [2.75, 7.71, 7.27], [10.65, 10.49, 9.5], [2.18, 9.44, 3.49], [9.81, 6.47, 3.22], [5.31, 9.38, 7.35], [4.09, 0.8, 0.23], [3.05, 7.23, 3.13], [9.9, 1.73, 8.9], [4.49, 8.04, 9.69], [6.77, 7.41, 3.05], [0.15, 7.13, 8.25], [4.53, 3.71, 5.48], [6.22, 4.12, 7.47], [6.51, 9.48, 10.86], [1.04, 4.82, 6.54], [4.88, 8.19, 4.88], [4.58, 11.22, 9.07], [0.83, 7.17, 4.82], [8.94, 2.54, 6.39], [3.47, 5.97, 5.28], [8.68, 0.66, 11.28], [2.29, 6.44, 10.02], [2.56, 0.39, 7.59], [9.3, 11.29, 6.7], [5.72, 6.9, 7.5], [6.44, 2.76, 0.42], [4.78, 7.58, 1.29], [2.34, 9.87, 5.98], [1.76, 4.23, 3.73], [8.26, 5.14, 0.64], [10.47, 10.76, 3.94], [0.41, 1.01, 6.08], [10.58, 2.33, 3.42], [2.41, 2.46, 6.08], [2.32, 9.93, 9.59], [8.34, 7.72, 1.1], [0.68, 4.37, 9.31], [7.3, 9.47, 5.2], [9.28, 5.22, 9.67], [3.2, 2.24, 9.3], [2.37, 7.69, 0.73], [6.64, 1.2, 6.43], [3.43, 4.75, 7.68], [4.85, 5.23, 10.89], [6.06, 5.86, 5.16], [9.41, 8.35, 9.72], [10.15, 8.76, 6.26], [5.68, 4.93, 2.53], [7.69, 10.77, 8.62], [10.73, 6.55, 0.02], [10.32, 2.9, 0.07], [7.82, 8.28, 7.57], [1.06, 1.17, 10.27], [5.73, 2.1, 3.1], [7.0, 2.09, 8.99], [8.23, 7.0, 5.34], [4.87, 9.92, 2.27], [11.05, 0.56, 1.17], [0.74, 4.65, 0.97], [8.19, 4.01, 3.26], [2.16, 10.26, 1.03], [3.42, 3.21, 1.56], [1.74, 0.74, 3.63], [8.12, 1.22, 4.08], [11.13, 8.81, 1.95], [7.08, 6.85, 9.92], [4.08, 0.61, 5.33]], "Zr": [[9.99, 1.19, 4.97], [0.56, 10.56, 2.47], [2.58, 7.99, 5.13], [8.08, 5.83, 2.49], [6.36, 8.68, 8.94], [9.4, 9.6, 7.87], [6.59, 8.85, 1.44], [3.36, 9.73, 7.86], [4.93, 6.59, 3.53], [1.79, 6.07, 8.15]]}}, "density": {"method": "The volume that VASP's r²SCAN+rVV10 gave after the learned potential's quench.", "known_error": "It was 4% from the measured density (root mean square) in 45 oxide glasses and dense films.", "g_per_cm3": 5.49}, "thermal_conductivity": {"method": "Calculated by the harmonic theory of Allen and Feldman, in r²SCAN+rVV10 without spin, by our plane-wave PAW DFT code. That relaxed the cell's atoms again at its volume, to 0.003 eV/Å, and found its force constants by perturbation theory, at 500 eV and Γ. They were interpolated to 4×4×4 wavevectors, with the long-ranged forces of the Born charges. A mode's diffusivity sums its couplings to the others by the heat flux, and we gave that sum's delta function a Gaussian's standard deviation of 1 meV, which is four spacings of the lower half of the modes. The modes have Bose–Einstein statistics, and the structure is frozen at every temperature. Anharmonicity, the long free paths of sound waves, any electrons' heat and a film's interfaces are left out.", "known_error": "It usually reads low, and it failed its check on films. For about 55 bulk oxide glasses at room temperature, it gave a median 0.8 of the measured value, and 0.65 to 1.1 for eight in ten. About a quarter of those were measured as diffusivities, which we multiplied by our own heat capacities. For 19 oxide and nitride films the median was 0.8 too, but that range was 0.5 to 1.6, and it predicted the changes between one laboratory's films no better than assuming none. In–Zn and In–Ga–Zn oxides read 0.45 to 0.75, and no oxide of Hf or Zr could be checked. Other temperatures are nearly unchecked, and the cold values can be much lower still, as Si₃N₄'s was at 100 K.", "at_300_k_w_per_m_k": 0.771, "along_x_y_and_z_at_300_k_w_per_m_k": [0.798, 0.741, 0.773], "by_temperature_w_per_m_k": {"100 K": 0.403, "150 K": 0.547, "200 K": 0.648, "250 K": 0.72, "300 K": 0.771, "400 K": 0.834, "500 K": 0.87, "600 K": 0.891}}, "dielectric_response": {"method": "Perturbation theory in r²SCAN+rVV10 by our DFT code, on a shifted 2×2×2 mesh, with the ions' part from the harmonic modes at Γ. One soft mode can dominate that part in a cell.", "known_error": "These weren't themselves checked against measurements. In 356 oxide cells both constants were a median 2% above those of a method in VASP, whose static constant erred by about 25% against measured oxides. That one was 1.6 to 1.8 times too high for five of nine films with much La or Zr, and only 0.4 to 0.6 of the four highest measured constants, those of Nb₂O₅, SrTa₂O₆, LaLuO₃ and a bismuth borate.", "electronic_dielectric_constant": 4.44, "static_dielectric_constant": 25.3, "mean_born_charges_e": {"La": 4.4, "Nb": 5.53, "O": -2.5, "Zr": 5.1}}, "run_times": ["r²SCAN+rVV10 relaxation, perturbation theory with a field and Allen–Feldman sums in our DFT code (102 atoms): 644 s on 16 vCPUs (AMD EPYC)."]}